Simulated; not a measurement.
{"formula": "Na5Fe3F14", "space_group": "P2_1/c", "property": "effective masses", "method": {"name": "r²SCAN+U without spin–orbit coupling or phonons, as the bare bands' conductivity masses, averaged over each edge's carriers at 300 K", "program": "The DFT code and BoltzTraP2 26.3.1"}, "notes": ["A carrier's mass is the harmonic mean over directions.", "The distance to the next band is the least at one k-point, among the states within 0.1 eV of the edge.", "A density-of-states mass is that of one band with both spins which would hold as many carriers.", "The moments are held in their order, which a real crystal may have lost at 300 K. Another order, even of nearly the same energy, can halve or double a heavy mass.", "Values are capped at 50 mₑ. A heavier mass is only rough, and the interpolation's noise can make it far too light.", "These masses can depend strongly on the U, and with the same U two codes differed by a quarter in one of our tests. Real carriers in such a crystal may hop as small polarons, which are left out.", "Coordinates of k are in the reciprocal axes of the conventional cell.", "The remaining notes are on the crystal's structure and ground state.", "In our tests on five chlorides and bromides, the gap in r²SCAN with a U was up to 1.5 eV too narrow. We have tested no fluoride, whose gap may be several eV too narrow.", "r²SCAN+U can choose the wrong magnetic order, or give one to a crystal that really has none."], "caution": "Some of these results are doubtful; see the notes after them.", "values": {"electron_mass_mₑ": "over 50", "electron_masses_by_direction_mₑ": {"along a": "over 50", "along b": "over 50", "normal to the ab plane": "over 50"}, "electron_density_of_states_mass_mₑ": 18, "effective_density_of_conduction_states_at_300_K_per_cm3": 2e+21, "conduction_bottom_at": "zone-boundary point k = (0.5, 0.5, −0.5)", "distance_to_the_next_conduction_band_of_its_spin_eV": 0.0, "distance_to_the_conduction_bottom_of_the_other_spin_eV": 0.25, "hole_mass_mₑ": 36, "hole_masses_by_direction_mₑ": {"along a": 23, "along b": 28, "normal to the ab plane": "over 50"}, "hole_density_of_states_mass_mₑ": 12, "effective_density_of_valence_states_at_300_K_per_cm3": 1.1e+21, "valence_top_at": "zone-boundary point k = (0.5, 0.5, −0.5)", "distance_to_the_next_valence_band_of_its_spin_eV": 0.0, "distance_to_the_valence_top_of_the_other_spin_eV": 0.3}, "structure": {"cell": {"a": 7.385, "b": 7.293, "c": 12.623, "beta": 124.91}, "sites": [["Na", "2a", 0, 0, 0], ["Na", "4e", 0.0086, 0.2403, 0.735], ["Na", "4e", 0.4942, 0.6913, 0.2517], ["Fe", "2b", 0.5, 0, 0], ["Fe", "2c", 0, 0, 0.5], ["Fe", "2d", 0.5, 0, 0.5], ["F", "4e", 0.1145, 0.6557, 0.1479], ["F", "4e", 0.1455, 0.2138, 0.6063], ["F", "4e", 0.1811, 0.005, 0.8832], ["F", "4e", 0.2525, 0.5789, 0.0007], ["F", "4e", 0.3052, 0.0601, 0.3224], ["F", "4e", 0.4556, 0.5688, 0.6308], ["F", "4e", 0.4927, 0.2524, 0.0551]], "relaxed_in": "r²SCAN+U (U = 2.5 eV on Fe)", "starting_structure": "a measured one from the Crystallography Open Database"}, "ground_state": {"method": "r²SCAN+U", "program": "dft", "energy_above_hull_meV_per_atom": 9, "magnetic_order": "ferrimagnetic", "kind_of_order_is_decided_in_this_method": false}, "notes_on_the_results": {"notes": ["Electrons, whose edge lies at the zone-boundary point k = (0.5, 0.5, −0.5): 70 mₑ along a, 170 along b and over 100000 normal to the ab plane, with a harmonic mean of 150. Their density-of-states mass, that of one band with both spins which would hold as many carriers as all their valleys do, is 18.4 mₑ. Two bands of one spin meet at the edge, to within 5 meV. The other spin's edge lies about 0.25 eV higher.", "Holes, whose edge lies at the zone-boundary point k = (0.5, 0.5, −0.5): 22.9 mₑ along a, 28.3 along b and 300 normal to the ab plane, with a harmonic mean of 36.5. Their density-of-states mass, that of one band with both spins which would hold as many carriers as all their valleys do, is 12.1 mₑ. Two bands of one spin meet at the edge, to within 5 meV. The other spin's edge lies about 0.30 eV lower.", "The remaining notes are on the crystal's structure and ground state.", "The magnetic order is undecided, since the lowest states are too close to rank with confidence."], "on_the_method": {"known_error": "We have no test on magnets or on bands as narrow as its electrons' and holes', whose masses depend strongly on the functional and the U, and whose real carriers often hop as small polarons."}}, "run_times": {"this_property": ["r²SCAN+U single point with band energies, 7 runs (44 atoms, 72 k-points, spin-polarised): from 36 s (bands at 1 k-point) to 3.0 min (bands at 160 k-points) on 16 vCPUs (AMD EPYC), summing to 12 min.", "BoltzTraP2, band interpolation and Boltzmann transport (44 atoms, 22 bands, 47 irreducible k-points): 5 s on 4 vCPUs (AMD EPYC).", "Together these used 3.3 vCPU-hours."]}}